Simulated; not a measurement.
{"formula": "ZnCr2O4", "space_group": "Fd-3m", "property": "a structure, formation energy and energy above competing phases from up to four learned potentials", "method": {"name": "a look by learned potentials, starting from the crystal as relaxed in r²SCAN+U (U = 1 eV on Cr)", "program": "UPET 0.3.1; MACE 0.3.16; ASE 3.30", "run_in": "the learned potential PET-OMATPES", "as_run": ["Learned potentials relaxed the crystal again, with its symmetry kept, so the structure and all values here come from their relaxations and not from DFT's. They give no moments and no gap. This is PET-OMATPES's structure."], "in_general": "Up to four learned potentials, and not DFT, relax the crystal, its elements and its likeliest competing phases: PET-MAD 1.6 and PET-OMATPES, which learned r²SCAN, and PET-OMat and MACE-MPA-0, which learned PBE. The first that suits it gives the values. None has dispersion or tells magnetic orders apart. For nine in ten dense, nonmagnetic crystals, volume was within 1% of r²SCAN's, and energy above competing phases within 25 meV per atom. ASE relaxes each structure, and our own scripts compare their energies. A gas is taken as a solid, with a fixed correction to r²SCAN's gas in the potentials that learned that functional."}, "notes": ["potential | learned from | space group | volume (Å³ per atom) | formation energy (eV per atom) | height above the lowest mixture (meV per atom)", "PET-OMATPES learned plain r²SCAN, with no Hubbard U and no fitted references, so its energies aren't on the scale of a ground state in r²SCAN+U.", "Fixed settings of the potentials' relaxations of a crystal and its competing phases, unless a run says otherwise: BFGS moves the atoms and the cell together, in steps of up to 0.15 Å, until the forces are under 0.003 eV/Å or ten energies in a row lie within 0.04 meV per atom. It stops after 300 steps, or fewer in a cell of over 20 atoms, and has then settled only if its energy moved by under 2 meV per atom in the last fifth of those steps."], "values": {"volume_in_a_learned_potential_at_its_own_relaxed_structure_in_Å³_per_atom": 10.36, "formation_energy_in_a_learned_potential_at_its_own_relaxed_structures_in_eV_per_atom": -2.313, "energy_above_competing_phases_in_a_learned_potential_at_its_own_relaxed_structures_in_meV_per_atom": -48}, "structure": {"origin_choice": 2, "cell": {"a": 8.33}, "sites": [["Zn", "8a", 0.125, 0.125, 0.125], ["Cr", "16d", 0.5, 0.5, 0.5], ["O", "32e", 0.2611, 0.2611, 0.2611]], "relaxed_in": "r²SCAN+U (U = 1 eV on Cr)", "starting_structure": "a measured one from the Crystallography Open Database"}, "notes_on_the_results": {"notes": ["Learned potentials relaxed the crystal again, with its symmetry kept, so the structure and all values here come from their relaxations and not from DFT's. They give no moments and no gap. This is PET-OMATPES's structure.", "Relaxed ZnCr₂O₄: space group Fd-3m, 14 atoms in the primitive cell, 10.36 Å³ per atom, 5.35 g/cm³", "{\"group\": \"Fd-3m\", \"origin\": 2, \"cell\": {\"a\": 8.339}, \"sites\": [[\"Zn\", \"8a\", 0.125, 0.125, 0.125], [\"Cr\", \"16d\", 0.5, 0.5, 0.5], [\"O\", \"32e\", 0.2616, 0.2616, 0.2616]]}", "Neighbours: Zn has 4 O at 1.97 Å [ZnO₄ tetrahedron]. Cr has 6 O at 1.99 Å [CrO₆ octahedron, angles 84 to 96°]. O has 1 Zn at 1.97 Å and 3 Cr at 1.99 Å. The shortest Cr–Cr distance is 2.95 Å, Zn–Cr 3.46 Å and Zn–Zn 3.61 Å.", "PET-OMATPES | r²SCAN | Fd-3m | 10.36 | −2.313 | −48", "PET-OMat | PBE | Fd-3m | 10.90 | not given | not given", "MACE-MPA-0 | PBE | Fd-3m | 10.85 | not given | not given", "Each potential's energies are on its own scale. It relaxed the elements too, and the listed phases that were likeliest to compete: 2 compounds of other formulas. In PET-OMATPES the energy above these competing phases is −48 meV per atom, which is the height above the mixture.", "PET-MAD is left out, since it learned from calculations without spin. PET-OMat and MACE-MPA-0 learned the oxides and fluorides of Cr with a Hubbard U and the metal without, so those energies can't be compared. Given the above, the following numbers count as no result, and can be far off. PET-MAD gave a volume of 9.72 Å³ per atom, a formation energy of −1.734 eV per atom and a height of 81 meV per atom above the lowest mixture. PET-OMat gave a formation energy of −1.293 eV per atom and a height of −46 meV per atom above the lowest mixture. MACE-MPA-0 gave a formation energy of −1.226 eV per atom and a height of −38 meV per atom above the lowest mixture.", "In PET-OMATPES and PET-MAD, the lowest mixture is 77% Zn₆Cr₉O₂₀ (structure by analogy, space group R-3m), 22% Cr₂O₃ (from the Materials Project, space group R-3c) and 1.1% elemental Zn (space group P6_3/mmc), by atoms. In PET-OMat and MACE-MPA-0, it is 83% Zn₆Cr₉O₂₀ (structure by analogy, space group R-3m), 16% Cr₂O₃ (from the Materials Project, space group R-3c) and 0.8% elemental Cr (space group Im-3m), by atoms.", "Relaxing the crystal took 5 steps in PET-OMATPES (from PET-OMat's result), 5 steps in PET-OMat and 5 steps in MACE-MPA-0."]}, "run_times": {"this_calculation": ["The learned potentials MACE-MPA-0, PET-MAD, PET-OMat and PET-OMATPES, relaxation in each, 8 runs: from 23 s (1 atom) to 1.9 min (70 atoms) on 4 vCPUs (AMD EPYC), summing to 5.2 min."]}}